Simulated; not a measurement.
{"formula": "Y6Zn23", "space_group": "Fm-3m", "property": "surface energy and work function", "of": {"face": "(1 1 0)", "terminations": ["2 Zn, with 2 Y at 0.47 Å beneath it as cut", "Y2Zn11, with 2 Zn at 1.38 Å beneath it as cut"]}, "method": {"name": "r²SCAN on a slab", "program": "dft", "known_error": "In our r²SCAN tests, work functions were 0.2 eV too low on average and up to 0.7 (37 faces of 16 crystals), and five elements' mean surface energies within 21% of measurement; compounds' are untested."}, "notes": ["The surface stress is rough: in our test on one face of a metal, it went from 0.8 to 1.9 N/m with the mesh and the thickness.", "The cut breaks 28.7 Zn–Zn (2.57 to 3.11 Å), 17.9 Y–Zn (3.05 to 3.18 Å) and 5.4 Y–Y (3.70 Å) bonds per nm², for the two new faces together.", "The slab's two sides differ, so its energy and stress are their means, and any pair of numbers is in the order of the terminations.", "The slab is bare and stoichiometric. A learned potential (PET-OMat) chose its cut and starting positions, from which r²SCAN relaxed it, with its middle held. A reconstruction may have been missed, and no other thickness was tried."], "values": {"mean_surface_energy_J_per_m2": 1.27, "work_function_eV": [3.73, 4.04], "mean_tensile_surface_stress_averaged_over_directions_N_per_m": 1.4, "outer_atoms_move_out_from_slab_middle_A": [{"Zn": -0.13}, {"Zn": {"least": -0.19, "greatest": 0.09}, "Y": 0.0}]}, "structure": {"cell": {"a": 12.565}, "sites": [["Y", "24e", 0.2915, 0, 0], ["Zn", "4a", 0, 0, 0], ["Zn", "24d", 0, 0.25, 0.25], ["Zn", "32f", 0.1239, 0.1239, 0.1239], ["Zn", "32f", 0.3277, 0.3277, 0.3277]], "relaxed_in": "r²SCAN", "starting_structure": "a calculated one from the Materials Project", "slab": {"atoms": 87, "thickness_A": 13.3, "surface_cell": {"a": 8.88, "b": 12.56, "gamma": 90.0}}}, "ground_state": {"method": "r²SCAN", "program": "dft", "energy_above_hull_meV_per_atom": 19, "magnetic_order": "none"}, "notes_on_the_results": {"notes": ["Another cut of this face gives 1.3 J/m², as the mean of its two sides."]}, "run_times": {"this_property": ["The learned potential PET-OMat, first guess at the structure, which DFT may not use (29 atoms): 7 s on 4 vCPUs (AMD EPYC).", "The learned potential PET-OMat, screening and relaxations of candidate slabs, 4 runs: from 46 s (at most 112 atoms, 1 face) to 1.7 min (at most 169 atoms, 3 faces) on 16 vCPUs, summing to 4.9 min.", "r²SCAN relaxation in a fixed cell, 6 runs (cell with vacuum): from 28 s (58 atoms, 25 k-points, 5 steps) to 6.5 min (87 atoms, 15 k-points, 6 steps) on 16 vCPUs, summing to 15 min.", "r²SCAN single point, 9 runs: from 30 s (58 atoms, 49 k-points, cell with vacuum) to 6.1 min (87 atoms, 35 k-points, cell with vacuum) on 16 vCPUs, summing to 20 min.", "Together these used 11 vCPU-hours.", "These runs were for 6 cuts of its faces together."]}}